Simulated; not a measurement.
{"material": "amorphous SiO₂/largely crystalline HfO₂ with an oxide layer of 75% Nd and 25% Mo", "family": "dipole layers between amorphous silica and largely crystalline hafnia", "design": {"dopant": "Nd", "codopant": "Mo", "share": 25}, "added_cations_1e14_per_cm2": {"Mo": 1.81, "Nd": 5.44}, "method": "Learned potentials made this structure. NEP89 quenched the two films, and PET-MAD relaxed them, and then, with every mass set to 25 u, melted the middle of the stack at 5000 K, held it at 3200 K for 4.5 ps, cooled it to 1400 K in 9 ps and then to 100 K, and relaxed it. r²SCAN in our DFT code at 500 eV (PAW, Γ point, dipole correction) then relaxed it for up to 12 steps, towards 0.12 eV/Å. Atoms tagged 0 stayed where the potentials put them, and those tagged 2 moved as one body. The undoped stacks' and crystalline oxides' values were calculated beforehand in our DFT code, with the same PAW files. A threshold shift is the vacuum step of a blank, which is the same stack with a layer of HfO₂, less this stack's. The learned potential is poor for open 4f shells, so it melted La in place of Nd, and only the DFT relaxation tells the two apart. There Nd is trivalent, with its 4f electrons held in the core, so their levels are left out of the gap.", "check_against_measurements": "This method missed its check: for six elements, differences between mean shifts were 0.32 V off, where 0.25 was allowed and predicting no change gives 0.44. That supports a large change's direction, and not its size. The other quantities are unchecked. No measured shift was compared for Mo. No measured shift was compared for Nd.", "limits": "There is no silicon channel, gate metal or fixed charge, and the layer was put at the interface by hand. The potentials have no explicit long-range electrostatics. PET-MAD's energies favour large dipoles more than r²SCAN's do, so it probably exaggerates differences between layers. The slab's free faces can set its gap. The melt's height is fixed by an assumed volume for each oxide, which the added thickness mostly repeats.", "note": "This is one small glass. Its step scatters from glass to glass by 0.6 to 1.2 V, depending on the layer, so only the mean of many is a prediction. A state's shares are as our DFT code divides it among the atoms, and another division would give other shares.", "caution": "Some of these results are doubtful; see the notes after them.", "zero_of_the_shifts": "The blank only adds HfO₂ to HfO₂, which should shift nothing, yet its vacuum step lies 0.26 ± 0.05 V from that of the stack with no layer, for an unknown cause. So the zero of these shifts is unsure by about that much, and those from the blank were mostly more negative than the measured ones.", "threshold_shift_of_all_cells_V": {"mean": -0.444, "standard_error": 0.076, "cells": 126, "mean_from_the_stack_with_no_layer": -0.181}, "r2SCAN": {"vacuum_step_hafnia_less_silica_eV": -2.003, "slab_gap_eV": 1.554, "highest_filled_state_shares": {"O": 0.95, "Si": 0.04, "Hf": 0.0, "Nd": 0.01, "Mo": 0.0}, "lowest_empty_state_shares": {"O": 0.38, "Si": 0.0, "Hf": 0.05, "Nd": 0.0, "Mo": 0.57}, "threshold_shift_V": 0.433, "largest_force_left_eV_per_angstrom": 0.123, "dopants": {"Mo": {"effective_coordination_number": 4.48, "oxygen_bond_angstrom": 1.827, "share_of_its_oxygens_on_Si": 0.0, "share_of_its_oxygens_on_Hf": 0.7}, "Nd": {"effective_coordination_number": 5.51, "oxygen_bond_angstrom": 2.41, "share_of_its_oxygens_on_Si": 0.37, "share_of_its_oxygens_on_Hf": 0.52}}, "Si_O_Si_bridges": 44, "oxygens_on_one_Si": 8, "O_O_bonds": 0}, "structure_from_the_learned_potentials": {"cell_angstrom": [10.5, 10.5, 30.0], "elements": "O Si Si O O Si Si O O Si O O O O O O Si Si O O O O O Si O O O O O Si O O Si Si Si O O O O O Si O Si O O Si O Si O O O O O O Si Si Si O Si O Si O O O O O Si Si Si O O O O O O O Hf O O Hf Hf O Hf O Hf O O Hf O O O Hf O O Hf O Hf O O Hf O O O O Hf O O O Hf Hf O O O Hf O Hf O Hf O O O Hf O Hf O Hf O O O Hf O O Hf O O Hf O Hf O O O Hf O O O Nd O O Nd O O Nd O Nd O O O O Mo Mo Nd O O O O Nd O", "tags": "01110110100100100000110011110000010110001101001101000110001101001101100012212112121121211212222111121122221221122221211121122112121112212211212211111111111111111111111", "positions_angstrom": [[3.617, 1.126, 7.551], [1.048, 0.933, 11.375], [8.832, 0.702, 12.336], [8.442, 0.973, 10.725], [2.63, 7.328, 5.724], [6.964, 5.952, 11.969], [2.654, 3.156, 11.443], [6.095, 4.151, 5.961], [7.883, 6.624, 13.116], [1.507, 3.139, 6.347], [9.418, 0.23, 6.178], [1.844, 8.186, 10.134], [2.141, 4.634, 6.108], [0.182, 6.115, 6.17], [6.05, 2.935, 10.376], [10.441, 2.784, 6.015], [6.279, 2.517, 6.151], [1.749, 6.162, 6.5], [7.219, 9.412, 7.03], [8.988, 1.961, 8.101], [2.348, 10.495, 11.31], [8.773, 1.963, 13.366], [2.459, 2.173, 5.45], [8.832, 9.543, 7.131], [6.504, 4.471, 12.492], [4.191, 8.717, 11.026], [7.848, 5.853, 10.614], [3.677, 8.943, 14.59], [9.32, 8.074, 6.734], [2.61, 7.685, 8.82], [4.846, 8.746, 6.491], [6.202, 2.205, 7.75], [6.778, 5.261, 6.952], [0.482, 5.012, 11.746], [9.443, 6.507, 7.106], [0.367, 1.177, 9.909], [6.026, 1.908, 12.951], [1.699, 2.822, 7.942], [9.465, 6.393, 8.738], [7.808, 2.2, 5.7], [2.121, 9.005, 14.275], [5.682, 6.73, 11.318], [3.26, 8.761, 6.267], [10.384, 6.568, 11.284], [5.09, 1.649, 5.435], [9.194, 1.832, 6.476], [2.817, 2.138, 10.159], [2.618, 8.931, 11.344], [9.324, 9.931, 8.629], [0.071, 4.915, 13.269], [3.969, 6.852, 9.133], [2.619, 8.9, 7.745], [6.53, 4.688, 8.451], [1.927, 8.396, 12.709], [5.692, 3.114, 11.976], [3.077, 2.262, 8.578], [6.088, 8.315, 7.397], [6.265, 6.781, 6.907], [9.367, 5.784, 10.19], [1.473, 2.29, 12.19], [3.602, 1.123, 5.92], [4.085, 3.404, 12.097], [8.343, 5.433, 6.607], [1.749, 6.509, 8.108], [10.388, 0.113, 12.193], [2.002, 4.652, 11.316], [5.746, 3.326, 8.828], [9.36, 0.921, 9.351], [5.033, 7.624, 10.151], [5.972, 8.356, 9.03], [3.092, 10.142, 5.417], [4.138, 3.494, 8.678], [6.608, 7.597, 18.795], [0.194, 7.826, 22.559], [0.243, 9.578, 24.514], [9.474, 0.999, 18.44], [1.609, 9.576, 23.039], [1.352, 6.11, 20.907], [9.258, 2.607, 20.423], [6.857, 2.569, 23.058], [10.375, 7.804, 20.456], [5.446, 0.824, 22.569], [0.648, 4.587, 17.165], [6.645, 9.546, 20.889], [9.449, 4.32, 24.15], [9.508, 4.371, 18.463], [8.301, 9.574, 24.579], [10.434, 4.285, 20.462], [8.081, 2.365, 16.431], [7.969, 4.319, 22.771], [3.824, 0.971, 19.167], [6.857, 6.07, 23.057], [3.044, 9.574, 24.574], [8.303, 6.073, 24.579], [1.608, 2.575, 23.036], [9.346, 9.535, 20.314], [5.341, 7.828, 20.418], [1.331, 2.491, 20.827], [7.258, 5.639, 16.896], [6.861, 9.571, 23.053], [6.383, 9.765, 16.348], [5.55, 3.408, 16.152], [5.487, 2.569, 24.53], [5.442, 4.319, 22.571], [1.607, 6.076, 23.039], [2.723, 7.826, 22.755], [6.765, 1.051, 18.846], [7.972, 7.821, 22.766], [9.447, 7.822, 24.149], [5.56, 0.703, 20.438], [6.709, 6.053, 20.835], [5.443, 7.815, 22.571], [8.302, 2.569, 24.583], [9.45, 0.823, 24.148], [5.488, 6.068, 24.53], [2.62, 9.558, 19.294], [0.192, 4.325, 22.558], [8.117, 2.504, 18.42], [4.752, 6.069, 15.854], [2.014, 6.126, 17.304], [0.245, 2.575, 24.515], [5.457, 4.41, 20.438], [6.293, 2.572, 20.993], [4.19, 4.323, 24.152], [5.487, 9.572, 24.52], [2.693, 6.167, 19.287], [9.297, 5.987, 20.582], [2.726, 0.824, 22.753], [10.131, 5.997, 16.227], [4.191, 7.822, 24.152], [4.16, 6.092, 20.714], [1.329, 7.855, 19.049], [10.319, 0.8, 20.376], [2.722, 4.328, 22.755], [0.243, 6.073, 24.516], [0.547, 7.743, 16.954], [0.197, 0.829, 22.557], [4.192, 0.822, 24.15], [3.766, 3.255, 20.202], [1.336, 9.584, 20.914], [7.974, 0.822, 22.763], [7.943, 6.029, 18.986], [3.045, 2.575, 24.566], [3.045, 6.076, 24.571], [2.419, 2.741, 17.51], [6.863, 0.973, 14.83], [9.39, 7.436, 18.494], [9.853, 9.339, 16.576], [0.712, 0.796, 16.429], [3.878, 7.866, 18.855], [1.521, 4.322, 19.131], [8.982, 4.022, 14.629], [8.146, 9.937, 13.109], [8.022, 9.515, 18.115], [2.255, 9.384, 17.229], [6.866, 4.176, 18.933], [4.186, 9.555, 20.617], [10.016, 4.331, 10.571], [2.552, 2.381, 19.226], [5.573, 4.956, 16.912], [9.72, 8.051, 13.26], [1.38, 0.8, 18.994], [0.247, 3.185, 15.864], [1.445, 10.443, 14.49], [1.09, 7.914, 14.969], [4.556, 8.409, 16.52], [4.494, 5.055, 18.428]]}, "structure_after_r2SCAN": {"cell_angstrom": [10.5, 10.5, 30.0], "elements": "O Si Si O O Si Si O O Si O O O O O O Si Si O O O O O Si O O O O O Si O O Si Si Si O O O O O Si O Si O O Si O Si O O O O O O Si Si Si O Si O Si O O O O O Si Si Si O O O O O O O Hf O O Hf Hf O Hf O Hf O O Hf O O O Hf O O Hf O Hf O O Hf O O O O Hf O O O Hf Hf O O O Hf O Hf O Hf O O O Hf O Hf O Hf O O O Hf O O Hf O O Hf O Hf O O O Hf O O O Nd O O Nd O O Nd O Nd O O O O Mo Mo Nd O O O O Nd O", "tags": "01110110100100100000110011110000010110001101001101000110001101001101100012212112121121211212222111121122221221122221211121122112121112212211212211111111111111111111111", "positions_angstrom": [[3.617, 1.126, 7.551], [0.986, 0.824, 11.41], [8.694, 0.525, 12.196], [8.354, 0.903, 10.629], [2.63, 7.328, 5.724], [6.916, 5.875, 11.974], [2.607, 3.062, 11.434], [6.095, 4.151, 5.961], [7.762, 6.563, 13.156], [1.507, 3.139, 6.347], [9.418, 0.23, 6.178], [1.781, 8.242, 10.049], [2.141, 4.634, 6.108], [0.182, 6.115, 6.17], [6.04, 2.917, 10.362], [10.441, 2.784, 6.015], [6.279, 2.517, 6.151], [1.749, 6.162, 6.5], [7.219, 9.412, 7.03], [8.988, 1.961, 8.101], [2.271, 10.372, 11.477], [8.483, 1.706, 13.26], [2.459, 2.173, 5.45], [8.832, 9.543, 7.131], [6.481, 4.366, 12.506], [4.191, 8.732, 10.96], [7.81, 5.78, 10.628], [3.618, 8.578, 14.419], [9.32, 8.074, 6.734], [2.61, 7.685, 8.82], [4.846, 8.746, 6.491], [6.202, 2.205, 7.75], [6.778, 5.261, 6.952], [0.344, 4.8, 11.691], [9.443, 6.507, 7.106], [0.348, 1.137, 9.938], [5.847, 1.744, 12.814], [1.699, 2.822, 7.942], [9.465, 6.393, 8.738], [7.808, 2.2, 5.7], [2.082, 8.359, 14.066], [5.647, 6.685, 11.318], [3.26, 8.761, 6.267], [10.297, 6.397, 11.361], [5.09, 1.649, 5.435], [9.194, 1.832, 6.476], [2.83, 2.046, 10.154], [2.611, 8.834, 11.291], [9.324, 9.931, 8.629], [-0.188, 4.444, 13.122], [3.969, 6.852, 9.133], [2.619, 8.9, 7.745], [6.53, 4.688, 8.451], [2.028, 7.941, 12.486], [5.618, 3.04, 11.939], [3.077, 2.262, 8.578], [6.088, 8.315, 7.397], [6.265, 6.781, 6.907], [9.32, 5.722, 10.162], [1.473, 2.161, 12.212], [3.602, 1.123, 5.92], [4.032, 3.414, 12.064], [8.343, 5.433, 6.607], [1.749, 6.509, 8.108], [10.266, 0.029, 12.154], [1.891, 4.519, 11.301], [5.746, 3.326, 8.828], [9.354, 0.91, 9.325], [5.04, 7.606, 10.14], [5.972, 8.356, 9.03], [3.092, 10.142, 5.417], [4.138, 3.494, 8.678], [6.503, 6.767, 18.236], [0.062, 6.98, 22.053], [0.11, 8.731, 24.008], [9.343, 0.125, 17.931], [1.476, 8.73, 22.533], [1.218, 5.254, 20.409], [9.16, 1.746, 19.956], [6.725, 1.723, 22.552], [10.243, 6.971, 19.965], [5.314, -0.022, 22.063], [0.586, 3.724, 16.725], [6.51, 8.692, 20.399], [9.317, 3.474, 23.644], [9.417, 3.539, 18.036], [8.169, 8.727, 24.073], [10.329, 3.464, 19.969], [7.849, 1.641, 16.116], [7.836, 3.473, 22.265], [3.71, 0.133, 18.65], [6.725, 5.224, 22.551], [2.912, 8.728, 24.068], [8.171, 5.227, 24.073], [1.476, 1.729, 22.53], [9.206, 8.698, 19.833], [5.247, 6.996, 19.9], [1.22, 1.638, 20.34], [7.249, 4.712, 16.369], [6.728, 8.725, 22.547], [6.349, 9.017, 15.922], [5.343, 2.638, 15.655], [5.355, 1.723, 24.024], [5.309, 3.472, 22.065], [1.475, 5.23, 22.533], [2.591, 6.98, 22.249], [6.661, 0.132, 18.39], [7.839, 6.975, 22.26], [9.315, 6.976, 23.643], [5.428, -0.146, 19.942], [6.594, 5.225, 20.311], [5.311, 6.968, 22.065], [8.169, 1.723, 24.077], [9.317, -0.024, 23.642], [5.356, 5.221, 24.024], [2.496, 8.725, 18.807], [0.059, 3.478, 22.052], [7.954, 1.65, 18.055], [4.748, 5.359, 15.517], [1.948, 5.282, 16.848], [0.112, 1.729, 24.009], [5.329, 3.583, 19.933], [6.215, 1.74, 20.456], [4.058, 3.477, 23.646], [5.354, 8.725, 24.014], [2.6, 5.339, 18.799], [9.171, 5.155, 20.105], [2.593, -0.023, 22.247], [10.046, 5.177, 15.891], [4.058, 6.976, 23.646], [4.048, 5.272, 20.236], [1.232, 7.007, 18.591], [10.184, -0.066, 19.899], [2.589, 3.482, 22.249], [0.111, 5.227, 24.01], [0.507, 6.915, 16.506], [0.064, -0.017, 22.051], [4.059, -0.024, 23.644], [3.662, 2.363, 19.774], [1.199, 8.749, 20.418], [7.842, -0.025, 22.257], [7.871, 5.217, 18.475], [2.912, 1.728, 24.06], [2.912, 5.23, 24.065], [2.26, 1.872, 17.045], [6.614, 0.504, 14.517], [9.271, 6.662, 18.04], [9.664, 8.414, 15.904], [0.511, 0.086, 16.118], [3.789, 7.043, 18.34], [1.462, 3.46, 18.683], [8.732, 3.628, 14.448], [8.001, 9.724, 12.917], [7.94, 8.676, 17.559], [2.073, 8.591, 16.806], [6.715, 3.377, 18.398], [4.064, 8.712, 20.122], [9.954, 4.24, 10.397], [2.436, 1.537, 18.777], [5.506, 4.127, 16.493], [9.578, 7.971, 13.357], [1.252, -0.022, 18.523], [0.03, 2.351, 15.5], [1.088, 9.616, 14.227], [1.203, 7.088, 14.637], [4.597, 7.653, 16.111], [4.363, 4.178, 17.982]]}, "notes_on_the_results": {"known_limit": "Where our DFT code holds a lanthanide's 4f shell in the core, it uses pslibrary's PAW files with an added f projector. That projector was set by agreement with VASP, so a repeat in VASP isn't wholly independent. "}, "run_times": ["melt and quench of 2 cells with the learned potential PET-MAD, 64 runs (167 atoms): 3,159 to 6,174 s each on 4 vCPUs (AMD EPYC).", "r²SCAN relaxation in our DFT code, 128 runs (167 atoms): 173 to 892 s each on 16 vCPUs (AMD EPYC, Intel Xeon).", "HSE06 single point in our DFT code, 4 runs (167 atoms): 528 to 905 s each on 16 vCPUs (AMD EPYC)."]}